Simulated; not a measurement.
{"formula": "Ba2MnTaO6", "space_group": "I4/mmm", "property": "Bader charges", "method": {"name": "r²SCAN+U (U = 1.7 eV on Mn), with Bader's analysis of the density", "program": "our DFT code", "known_error": "In our tests on over 100 crystals, our DFT code's and VASP's mean charges of an element differed by 0.01 e in the median, and by about 0.3 e at most, in perchlorates, where our DFT code's match a calculation with all the electrons."}, "notes": ["A Bader charge is not an oxidation state: in a salt it's usually smaller, and in an alloy it also counts how the atoms share the space.", "Our own script averages the atoms' charges, and gives any maximum of the density on a bond between two like atoms of a non-metal or metalloid to those atoms.", "The values leave out spin–orbit coupling.", "The remaining notes are on the crystal's structure and ground state.", "In our tests on oxides, the gap in r²SCAN with a U missed measured ones by 0.5 eV on average, and was about as often too wide as too narrow.", "r²SCAN+U can choose the wrong magnetic order, or give one to a crystal that really has none.", "With a U, an order of the d orbitals can distort a crystal far more than it really does."], "caution": "The crystal's structure or ground state is in some doubt; see the notes after the results.", "values": {"mean_charges_e": {"Ba": 1.59, "Mn": 1.85, "Ta": 2.95, "O": -1.33}, "mean_basin_volumes_Å3": {"Ba": 21.0, "Mn": 8.1, "Ta": 8.9, "O": 12.6}}, "structure": {"cell": {"a": 5.591, "c": 8.615}, "sites": [["Ba", "4d", 0, 0.5, 0.25], ["Mn", "2a", 0, 0, 0], ["Ta", "2b", 0, 0, 0.5], ["O", "4e", 0, 0, 0.2711], ["O", "8h", 0.2462, 0.2462, 0]], "relaxed_in": "r²SCAN+U (U = 1.7 eV on Mn)", "starting_structure": "a calculated one from the Materials Project"}, "ground_state": {"method": "r²SCAN+U", "program": "our DFT code", "energy_above_hull_meV_per_atom": 2, "magnetic_order": "antiferromagnetic"}, "notes_on_the_results": {"notes": ["The remaining notes are on the crystal's structure and ground state.", "The crystal's relaxation began in space group Fm-3m with 10 atoms in the primitive cell, and didn't keep that symmetry.", "In rougher runs, whose k-points may differ, another magnetic order lies only 1.8 meV per Mn above the one that is given, and has a gap in r²SCAN+U that is about 0.9 eV wider."]}, "run_times": {"this_property": ["Our DFT code, r²SCAN+U single point with Bader charges (20 atoms, 192 k-points, spin-polarised): 33 s on 16 vCPUs (AMD EPYC)."]}}